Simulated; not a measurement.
{"formula": "Zr2NiZn6", "space_group": "P-3m1", "property": "plasma frequency and Fermi velocity", "method": {"name": "r²SCAN", "program": "The DFT code and BoltzTraP2 26.3.1", "known_error": "In our tests on 28 metals, its plasma frequencies missed the measured ones by 13% in the median and were mostly too high, most of all in the magnets Fe and FeSn, at 1.7 and 2.6 times the measured."}, "notes": ["BoltzTraP2 interpolated the bands from 162 irreducible k-points. The sums over the Fermi surface are at 300 K, without spin–orbit coupling. The plasma frequency is Drude's, unscreened. All electrons are taken to have one mean free path λ, which isn't calculated. Correlations that make electrons heavier are left out."], "structure": {"cell": {"a": 5.436, "c": 5.418}, "sites": [["Zr", "2d", "1/3", "2/3", 0.147], ["Ni", "1a", 0, 0, 0], ["Zn", "6i", 0.1756, 0.8244, 0.6782]], "relaxed_in": "r²SCAN", "starting_structure": "a calculated one from the Alexandria database"}, "values": {"plasma_frequency_eV": 3.28, "rms_fermi_velocity_1e5_m_per_s": 3.52, "resistivity_times_mean_free_path_1e-16_ohm_m2": 17.8, "lowest_plasma_frequency_eV": 2.93, "highest_plasma_frequency_eV": 3.9, "resistivity_times_mean_free_path_along_best_axis_1e-16_ohm_m2": 13.9, "resistivity_times_mean_free_path_along_worst_axis_1e-16_ohm_m2": 20.8}, "ground_state": {"method": "r²SCAN", "program": "dft", "energy_above_hull_meV_per_atom": 58, "magnetic_order": "none"}, "notes_on_the_results": {"notes": ["The plasma frequency is 2.93 eV in the ab plane and 3.90 along c, with a root mean square of 3.28. On their own k-mesh, these sums have 0.51 states per eV and atom at the Fermi level.", "The resistivity times λ is 20.8 × 10⁻¹⁶ Ω m² in the ab plane and 13.9 along c, with a harmonic mean of 17.8."]}, "run_times": {"this_property": ["r²SCAN single point with band energies (9 atoms, 392 k-points, bands at 76 k-points): 11 s on 4 vCPUs (AMD EPYC).", "r²SCAN single point with band energies, 2 runs (9 atoms, 392 k-points): 7 s (bands at 162 k-points) and 12 s (bands at 320 k-points) on 16 vCPUs (AMD EPYC).", "BoltzTraP2, band interpolation and Boltzmann transport, 2 runs (9 atoms, 6 bands): 3 s (76 irreducible k-points) and 5 s (162 irreducible k-points) on 4 vCPUs (AMD EPYC).", "Together these used 6.3 vCPU-minutes."]}}